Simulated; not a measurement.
{"conductor": "Cu (fcc)", "boundary": "Σ73 (661)[1-10] symmetric tilt boundary", "disorientation_deg": 13.4, "series": ["The resistance of grain boundaries in Cu (fcc): symmetric tilt about [1-10]", "The resistance of the Σ73 (661)[1-10] symmetric tilt boundary in cubic conductors"], "method": "Landauer transmission at zero bias between two semi-infinite perfect crystals, from plane-wave PAW DFT in our DFT code, in r²SCAN, PBEsol and LAK (the meta-GGA of Lebeda, Aschebrock and Kümmel), all on one structure. The junction's potential comes from a slab of 288 atoms, with about 15 Å or more of each crystal, k-points that span 38 Å or more, a Gaussian smearing of 0.1 eV and no search for lower electronic states. Each crystal's potential comes from a bulk run of its own. The plane waves fade out smoothly around 450 eV in r²SCAN, 360 eV in PBEsol and 570 eV in LAK. The conductance per area, G, is averaged over the electrons' energies at 300 K, with the atoms at rest, and is summed over 867 inequivalent k-points in r²SCAN, which the program refined. With G₁ and G₂ the perfect crystals' ballistic conductances, the specific resistance is 1/G − (1/G₁ + 1/G₂)/2, a formula that takes the arriving electrons' directions to be randomised. 1 fΩ m² is 10⁻¹⁵ Ω m². In r²SCAN, PBEsol and LAK we left out the program's second self-consistent run, at 300 K and on refined k-points.", "structure_found_by": "The clean boundary is flat, ordered and at 0 K. 11,218 trials on interatomic potentials, ranked by the learned potential PET-MAD, proposed its forms. r²SCAN relaxed the best in a periodic bicrystal, whose boundaries are about 18 Å apart, and this is the lowest that ended soundly, or the simplest that ties with it. It was then set between two perfect crystals at r²SCAN's lattice, which were held at the offset of that bicrystal's grains, and r²SCAN relaxed the 30 Å between them again, in a slab with about 7 Å or more of each.", "tests": "On 15 ordered grain boundaries in 11 conductors, 25 Å of each crystal in the slab changed the resistance by at most 0.5%. Relaxing a region about 10 Å thicker around each of those boundaries changed its resistance by at most 2%. As a second code, SIESTA with TBtrans repeated 200 of our smaller ordered boundaries in PBEsol, on the same structures and by the same formula. Of those, 95 had a guest, and 183 were drawn at random. It gave no result on 2 more. Our DFT code's whole resistance differed from SIESTA's by a median 1.3%, and by at most 20%.", "lab_check": "This method missed its lab check. As a share of what measured polycrystals show for each boundary crossed, which is itself uncertain by up to twofold, the median resistance of clean coincidence boundaries was about 90% in Al, 20% in Cu and 20% in Ni. Against less certain measurements it was about 50% in Au and 80% in Mo. Aluminium's coherent twin resisted 9 times as much as in its one measurement, in each of two programs. Earlier studies by this method missed too, as real boundaries in bulk metals resisted more than the calculated ones.", "doubts": ["Some of these results are doubtful; see the notes after them."], "results": {"r²SCAN": {"specific_resistance_fOhm_m2": 0.161, "conductance_per_fOhm_m2": 0.9835, "perfect_crystal's_ballistic_conductance_per_fOhm_m2": 1.17, "percent_of_channels_reflected": 15.8, "program's_estimate_of_the_k_sum's_error_in_the_conductance_percent": 0.2}, "PBEsol": {"specific_resistance_fOhm_m2": 0.161, "conductance_per_fOhm_m2": 0.9848, "perfect_crystal's_ballistic_conductance_per_fOhm_m2": 1.17, "percent_of_channels_reflected": 15.8, "program's_estimate_of_the_k_sum's_error_in_the_conductance_percent": 0.2}, "LAK": {"specific_resistance_fOhm_m2": 0.165, "conductance_per_fOhm_m2": 0.9776, "perfect_crystal's_ballistic_conductance_per_fOhm_m2": 1.17, "percent_of_channels_reflected": 16.1, "program's_estimate_of_the_k_sum's_error_in_the_conductance_percent": 0.3}}, "range_across_methods_as_percent_of_their_mean": 2.9, "resistivity_that_one_such_boundary_across_a_line_every_10_nm_would_add_uOhm_cm": {"r²SCAN": 1.61, "PBEsol": 1.61, "LAK": 1.65}, "the_boundary": {"about": "In r²SCAN, for the clean boundary in the periodic bicrystal. A bond joins atoms within 3.05 Å. An atom is disturbed if its neighbours lie, as a root mean square, over a tenth of the shortest bond from their places in either grain.", "lattice_constants_A": [3.576, 3.576, 3.576], "energy_J_m2": 0.697, "excess_volume_A3_per_A2": 0.21, "repeat's_area_A2": 54.6, "the_boundary's_plane_is": "a mirror", "disturbed_atoms_per_nm2": 64.1, "net_bonds_missing_per_nm2": 14.6, "shortest_distances_A": {"bicrystal": {"Cu–Cu": 2.37}, "bulk": {"Cu–Cu": 2.53}}}, "its_electrons": {"method": "r²SCAN", "percent_reflected_at_0.15_eV_below_the_Fermi_level_at_it_and_0.15_eV_above": [15, 16, 17], "least_and_most_Bader_charge_e": {"between_the_crystals": {"Cu": [-0.04, 0.04]}, "in_the_lower_crystal": {"Cu": 0.0}}}, "structure": {"repeat_in_the_plane_A": [[2.5284, 0.0, 0.0], [0.0, 21.6024, 0.0]], "lower_crystal": {"fills_the_heights_below_A": 2.827, "vectors_A": [[-2.5284, 0.0, 0.0], [0.0, -21.6024, 0.0], [1.2642, 9.0257, 0.2092]], "atoms_A": [["Cu", 1.264, 0.0, 9.0]]}, "atoms_between_A": [["Cu", 0.0, 19.097, 2.923], ["Cu", 1.264, 6.504, 3.142], ["Cu", 0.0, 15.54, 3.341], ["Cu", 1.264, 2.964, 3.562], ["Cu", 0.0, 11.976, 3.766], ["Cu", 1.264, 21.027, 3.978], ["Cu", 0.0, 8.417, 4.193], ["Cu", 1.264, 17.476, 4.384], ["Cu", 0.0, 4.88, 4.616], ["Cu", 1.264, 13.905, 4.8], ["Cu", 0.0, 1.351, 5.028], ["Cu", 1.264, 10.331, 5.231], ["Cu", 0.0, 19.409, 5.429], ["Cu", 1.264, 6.789, 5.669], ["Cu", 0.0, 15.844, 5.833], ["Cu", 1.264, 3.268, 6.091], ["Cu", 0.0, 12.261, 6.261], ["Cu", 1.264, 21.337, 6.492], ["Cu", 0.0, 8.695, 6.717], ["Cu", 1.264, 17.783, 6.881], ["Cu", 0.0, 5.176, 7.153], ["Cu", 1.264, 14.205, 7.283], ["Cu", 0.0, 1.654, 7.556], ["Cu", 1.264, 10.613, 7.733], ["Cu", 0.0, 19.71, 7.938], ["Cu", 1.264, 7.079, 8.21], ["Cu", 0.0, 16.15, 8.319], ["Cu", 1.264, 3.568, 8.63], ["Cu", 0.0, 12.559, 8.737], ["Cu", 1.264, 0.027, 9.012], ["Cu", 1.264, 18.077, 9.381], ["Cu", 0.0, 8.983, 9.243], ["Cu", 1.264, 14.516, 9.755], ["Cu", 0.0, 5.482, 9.701], ["Cu", 0.0, 1.94, 10.086], ["Cu", 1.264, 10.91, 10.208], ["Cu", 0.0, 19.989, 10.45], ["Cu", 0.0, 16.441, 10.815], ["Cu", 1.264, 7.398, 10.769], ["Cu", 0.0, 12.889, 11.187], ["Cu", 1.264, 3.855, 11.166], ["Cu", 1.264, 0.29, 11.53], ["Cu", 1.264, 18.351, 11.887], ["Cu", 0.0, 9.308, 11.803], ["Cu", 1.264, 14.796, 12.241], ["Cu", 0.0, 5.781, 12.24], ["Cu", 1.264, 11.276, 12.613], ["Cu", 0.0, 2.184, 12.606], ["Cu", 0.0, 20.259, 12.973], ["Cu", 0.0, 16.7, 13.315], ["Cu", 1.264, 7.746, 13.332], ["Cu", 0.0, 13.139, 13.692], ["Cu", 1.264, 4.074, 13.676], ["Cu", 1.264, 0.549, 14.067], ["Cu", 1.264, 18.607, 14.385], ["Cu", 0.0, 10.781, 14.629], ["Cu", 1.264, 15.022, 14.722], ["Cu", 0.0, 6.005, 14.725], ["Cu", 0.0, 2.389, 15.163], ["Cu", 0.0, 8.514, 15.396], ["Cu", 0.0, 20.554, 15.504], ["Cu", 1.264, 12.65, 15.816], ["Cu", 0.0, 16.897, 15.826], ["Cu", 1.264, 4.244, 16.16], ["Cu", 1.264, 6.841, 16.704], ["Cu", 1.264, 0.863, 16.712], ["Cu", 1.264, 10.341, 16.747], ["Cu", 0.0, 14.565, 16.816], ["Cu", 1.264, 18.806, 16.817], ["Cu", 0.0, 8.574, 18.0], ["Cu", 0.0, 20.678, 18.0], ["Cu", 1.264, 16.493, 18.0], ["Cu", 0.0, 2.713, 18.0], ["Cu", 0.0, 12.254, 18.0], ["Cu", 0.0, 5.199, 18.0], ["Cu", 1.264, 18.806, 19.184], ["Cu", 0.0, 14.565, 19.185], ["Cu", 1.264, 10.341, 19.253], ["Cu", 1.264, 0.863, 19.289], ["Cu", 1.264, 6.841, 19.297], ["Cu", 1.264, 4.244, 19.841], ["Cu", 0.0, 16.897, 20.175], ["Cu", 1.264, 12.65, 20.184], ["Cu", 0.0, 20.554, 20.496], ["Cu", 0.0, 8.514, 20.605], ["Cu", 0.0, 2.389, 20.838], ["Cu", 0.0, 6.005, 21.276], ["Cu", 1.264, 15.022, 21.278], ["Cu", 0.0, 10.781, 21.371], ["Cu", 1.264, 18.607, 21.615], ["Cu", 1.264, 0.549, 21.934], ["Cu", 1.264, 4.074, 22.325], ["Cu", 0.0, 13.139, 22.309], ["Cu", 1.264, 7.746, 22.669], ["Cu", 0.0, 16.7, 22.685], ["Cu", 0.0, 20.259, 23.028], ["Cu", 0.0, 2.184, 23.394], ["Cu", 1.264, 11.276, 23.387], ["Cu", 0.0, 5.781, 23.76], ["Cu", 1.264, 14.796, 23.759], ["Cu", 0.0, 9.308, 24.198], ["Cu", 1.264, 18.351, 24.113], ["Cu", 1.264, 0.29, 24.47], ["Cu", 1.264, 3.855, 24.834], ["Cu", 0.0, 12.889, 24.814], ["Cu", 1.264, 7.398, 25.232], ["Cu", 0.0, 16.441, 25.186], ["Cu", 0.0, 19.989, 25.55], ["Cu", 1.264, 10.91, 25.793], ["Cu", 0.0, 1.94, 25.914], ["Cu", 0.0, 5.482, 26.299], ["Cu", 1.264, 14.516, 26.245], ["Cu", 0.0, 8.983, 26.758], ["Cu", 1.264, 18.077, 26.62], ["Cu", 1.264, 0.027, 26.988], ["Cu", 0.0, 12.559, 27.263], ["Cu", 1.264, 3.568, 27.37], ["Cu", 0.0, 16.15, 27.681], ["Cu", 1.264, 7.079, 27.79], ["Cu", 0.0, 19.71, 28.063], ["Cu", 1.264, 10.613, 28.268], ["Cu", 0.0, 1.654, 28.445], ["Cu", 1.264, 14.205, 28.717], ["Cu", 0.0, 5.176, 28.848], ["Cu", 1.264, 17.783, 29.119], ["Cu", 0.0, 8.695, 29.284], ["Cu", 1.264, 21.337, 29.508], ["Cu", 0.0, 12.261, 29.739], ["Cu", 1.264, 3.268, 29.91], ["Cu", 0.0, 15.844, 30.168], ["Cu", 1.264, 6.789, 30.332], ["Cu", 0.0, 19.409, 30.571], ["Cu", 1.264, 10.331, 30.769], ["Cu", 0.0, 1.351, 30.973], ["Cu", 1.264, 13.905, 31.201], ["Cu", 0.0, 4.88, 31.385], ["Cu", 1.264, 17.476, 31.616], ["Cu", 0.0, 8.417, 31.808], ["Cu", 1.264, 21.027, 32.023], ["Cu", 0.0, 11.976, 32.234], ["Cu", 1.264, 2.964, 32.439], ["Cu", 0.0, 15.54, 32.66], ["Cu", 1.264, 6.504, 32.858], ["Cu", 0.0, 19.097, 33.077]], "upper_crystal": {"fills_the_heights_above_A": 33.173, "vectors_A": [[2.5284, 0.0, 0.0], [0.0, 21.6024, 0.0], [-1.2642, -9.0257, 0.2092]], "atoms_A": [["Cu", 1.264, 0.0, 27.0]]}}, "notes_on_the_results": {"doubts": ["Its disturbed atoms lie in separate layers, or spread over more than 9 Å, so it may include a fault beside the named boundary, and its values are those of the whole."]}, "run_times": ["r²SCAN relaxation between two leads, in our DFT code (210 atoms): 37 s on one H100.", "r²SCAN transmission in our DFT code (288 atoms): 385 s on one H100.", "PBEsol transmission in our DFT code (288 atoms): 482 s on one H100.", "LAK transmission in our DFT code (288 atoms): 436 s on one H100."]}